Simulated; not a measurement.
{"series": "Impurities in place of the oxide's cation in the middle of the oxide, in a stack of monoclinic HfO₂(010) between TiN(001) electrodes with 3.7 more O per nm², by the element", "what_changes": "the element", "about": "These values are gathered from the members' own records, and the series may have further members that aren't given here. A pair of members is compared in the methods that have both. The methods disagree on it if two put it in opposite orders, each by more than any stated margin, and it's otherwise too close to tell if one is within that margin. Signs are counted likewise. A percentage is null where the mean size is within the margin. Agreement between methods doesn't show that they're right.", "quantities": [{"quantity": "the formation energy at the electrode's Fermi level, with atoms from their elements, in eV", "methods_and_checks": ["Plane-wave PAW DFT, with waves that fade out about a cutoff of 510 eV and end at 561, a shifted 2×2×1 k-mesh and 0.2 eV of Gaussian smearing, extrapolated to none. The meta-GGA r²SCAN relaxed all the atoms, and so did the screened hybrid HSE06 for a defect that was put over 3.5 Å into the oxide. The other values, with the meta-GGA LAK's and the GGA PBEsol's, are single points on r²SCAN's structures. Each functional's last run had a search for lower electronic states, and a free spin unless a note says otherwise. A hybrid gives the oxide the widest gap of these, and is the least suited to the metal. Against 10 measured barriers for electrons, in stacks with stoichiometric interfaces, HSE06 was 1.34 eV off on average (42% of their size), mostly too low. That failed our check, as it did no better between like cases than predicting no change. Against 8 measured barriers for electrons, in stacks with oxidised interfaces, HSE06 was 0.80 eV off on average (25% of their size), mostly too low. That failed our check, as it did no better between like cases than predicting no change. A defect's shift of the barrier had the measured sign in 9 of 9 cases in HSE06, as a median over sites, though 7 of those medians were under 0.1 eV. No formation energy or size of a shift was checked. The cell is neutral, so any charge on the defect comes from the electrodes, whose Fermi level sets it. Every value is for this cell's 9.4 × 10¹³ defects per cm², with no correction to a lone defect. Inside the oxide that density favours smaller charges, lowers a positive defect's levels and raises a negative one's. No value has vibrations or temperature. The site lies 10.7 Å from the electrode's outer plane at interface 2, in the monoclinic HfO₂, where Hf205 had seven O."], "members": [{"member": "Al", "note": "Its charge state is −1 in HSE06, LAK and r²SCAN.", "HSE06": 2.55, "LAK": 2.5, "r²SCAN": 2.62}, {"member": "La", "note": "Its charge state is −1 in HSE06, LAK and r²SCAN.", "HSE06": 1.48, "LAK": 2.0, "r²SCAN": 1.72}, {"member": "Ti", "note": "Its charge state is −1 in HSE06 and 0 in LAK and r²SCAN. In HSE06 charge 0 is only 0.05 eV higher.", "HSE06": 1.71, "LAK": 1.61, "r²SCAN": 1.79}], "agreement": {"margin": 0.05, "all methods": {"on_each_member's_sign": {"agree": 3, "disagree": 0}, "on_each_pair's_order": {"agree": 2, "disagree": 1}}, "LAK against HSE06": {"on_each_member's_sign": {"agree": 3, "disagree": 0}, "on_each_pair's_order": {"agree": 2, "disagree": 1}, "mean_difference": 0.123, "mean_absolute_difference_as_percent_of_the_mean_size": 11.7, "mean_absolute_difference_in_changes_between_members_as_percent_of_their_mean_size": 57.9}, "r²SCAN against HSE06": {"on_each_member's_sign": {"agree": 3, "disagree": 0}, "on_each_pair's_order": {"agree": 3, "disagree": 0}, "mean_difference": 0.13, "mean_absolute_difference_as_percent_of_the_mean_size": 6.8, "mean_absolute_difference_in_changes_between_members_as_percent_of_their_mean_size": 15.9}}}]}